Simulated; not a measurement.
{"formula": "LaPO4", "space_group": "P2_1/c", "property": "relaxed structure and ground state", "method": {"name": "vdW-DF2", "program": "VASP 6.6.1", "in_general": "The crystal is relaxed with density functional theory in VASP, a plane-wave PAW code, using vdW-DF2, a nonlocal van der Waals functional, with spin. DFT starts from a learned potential's guess (PET-MAD or PET-OMat) where that lies near the starting structure, and from the starting structure too where the guess goes far. A few collinear magnetic orders are tried wherever a moment survives, and the relaxation keeps the starting symmetry unless such an order lowers it. All this is at 0 K, for perfectly ordered crystals, without zero-point energy, spin–orbit coupling or a Hubbard U. VASP gives the energies, forces and stresses, and our own optimiser moves the atoms and the cell, with the stress corrected for the finite cutoff."}, "values": {"volume_Å3_per_atom": 13.67, "density_g_per_cm3": 4.73, "formation_energy_eV_per_atom": -3.21, "band_gap_eV": 4.23, "least_direct_gap_eV": 4.23, "magnetic_order": "none"}, "structure": {"cell": {"a": 6.673, "b": 7.224, "c": 8.462, "beta": 126.46}, "sites": [["La", "4e", 0.1843, 0.1588, 0.2827], ["P", "4e", 0.3081, 0.6619, 0.1967], ["O", "4e", 0.1197, 0.6706, 0.6195], ["O", "4e", 0.194, 0.5077, 0.2504], ["O", "4e", 0.3312, 0.6044, 0.0298], ["O", "4e", 0.4206, 0.2123, 0.128]], "relaxed_in": "vdW-DF2", "starting_structure": "a measured one from the Crystallography Open Database", "before_relaxation": {"space_group": "P2_1/c", "cell": {"a": 6.503, "b": 7.071, "c": 8.28, "beta": 126.59}, "sites": [["La", "4e", 0.1809, 0.1603, 0.2815], ["P", "4e", 0.3074, 0.6639, 0.1953], ["O", "4e", 0.1165, 0.6685, 0.6201], ["O", "4e", 0.1974, 0.5077, 0.2497], ["O", "4e", 0.327, 0.6071, 0.0252], ["O", "4e", 0.4176, 0.2168, 0.1277]]}}, "measured": ["Measured at an unlisted temperature: a = 6.503 Å, b = 7.071 Å, c = 8.280 Å and β = 126.59° (Ni et al., American Mineralogist 80, 21, 1995; COD 9001647). The relaxed volume is 7.3% larger. In the measured cell, the relaxed fractional coordinates put every atom within 0.04 Å of its measured place."], "notes_on_the_results": {"notes": ["Relaxed LaPO₄: space group P2_1/c, 24 atoms in the primitive cell, 13.67 Å³ per atom, 4.73 g/cm³", "Neighbours: La has 9 O at 2.53 to 2.88 Å [1 more O at 3.31 Å]. P has 4 O (2 at 1.56, 1 at 1.57 and 1 at 1.58 Å). O1 has 1 P at 1.58 Å and 3 La (1 at 2.65, 1 at 2.74 and 1 at 2.88 Å). O2 has 1 P at 1.56 Å and 2 La at 2.54 and 2.61 Å. O3 has 1 P at 1.57 Å and 2 La at 2.55 and 2.65 Å. O4 has 1 P at 1.56 Å and 2 La at 2.53 and 2.61 Å.", "Formation energy: −3.210 eV per atom, from double hcp La (space group P6_3/mmc), black P (space group Cmce; measured enthalpies start from red P or else from white P, which lies higher) and O₂ molecules.", "Magnetism: no moments survive from a start with parallel spins.", "Band gap (vdW-DF2): 4.23 eV, direct, at the zone-boundary point k = (0.5, 0, 0). The conduction bands are as low at a point near k = (0.33, 0, −0.39), to within 0.01 eV. Here k is in the reciprocal axes of the conventional cell."]}, "run_times": {"this_calculation": ["VASP, vdW-DF2 single point, 2 runs (24 atoms): 87 s (16 k-points, spin-polarised, light settings) and 3.3 min (60 k-points) on 32 vCPUs (AMD EPYC).", "The learned potential PET-OMat, finite-difference Hessian to precondition DFT's relaxation (24 atoms): 22 s on 4 vCPUs (AMD EPYC).", "VASP, vdW-DF2 relaxation (24 atoms, 16 k-points, 7 steps): 8.3 min on 32 vCPUs (AMD EPYC).", "VASP, vdW-DF2 single point with band energies (24 atoms, 36 k-points, bands at 92 k-points): 4.4 min on 32 vCPUs (AMD EPYC).", "Together these used 9.3 vCPU-hours."]}}